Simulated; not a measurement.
{"formula": "EuPtSi", "space_group": "P2_13", "property": "magnetic moments under pressure", "method": {"name": "r²SCAN, from cells of slightly less and more volume with the shape and atoms relaxed, at 0 K", "program": "dft", "known_error": "In our tests of r²SCAN on three strongly magnetic metals, the net moment's fall with pressure was within 12% of the measured one in two of them, but three times too small in YFe₂, and in 29 crystals whose d ln m/d ln V was 1 or more, another meta-GGA found no magnetic order in half, and typically differed by a factor of two in the rest."}, "notes": ["The values leave out spin–orbit coupling.", "The remaining notes are on the crystal's structure and ground state.", "r²SCAN puts Eu's filled 4f levels too high, which narrows the gap of a compound of divalent Eu or closes it, and its volume can be 5% too small.", "r²SCAN can choose the wrong magnetic order in a metal."], "caution": "The crystal's structure or ground state is in some doubt; see the notes after the results.", "structure": {"cell": {"a": 6.419}, "sites": [["Eu", "4a", 0.1241, 0.1241, 0.1241], ["Pt", "4a", 0.8336, 0.8336, 0.8336], ["Si", "4a", 0.4153, 0.4153, 0.4153]], "relaxed_in": "r²SCAN", "starting_structure": "a calculated one from the Materials Project"}, "values": {"log_moment_slope_with_log_volume": 0.06, "hydrostatic_bulk_modulus_GPa": 92.8}, "ground_state": {"method": "r²SCAN", "program": "dft", "energy_above_hull_meV_per_atom": 0, "magnetic_order": "ferromagnetic", "kind_of_order_is_decided_in_this_method": false}, "notes_on_the_results": {"notes": ["With 2% less and more volume (steps of 0.02 in ln V), and the shape and atoms relaxed, in the same magnetic order, the pressure changes by +1.95 and −1.76 GPa, which is a bulk modulus of 92.8 GPa.", "The integral of the spin density's size, which is 2.36 μB per atom, changes by −0.11% when squeezed and by +0.12% when stretched, so d ln m/d ln V is 0.06. The net moment changes by −0.007 and +0.007 μB per formula unit.", "The remaining notes are on the crystal's structure and ground state.", "Learned potentials relaxed some other structures of this formula and put them higher, and DFT didn't calculate them, so one may still be lower.", "The magnetic order is undecided, since the lowest states are too close to rank with confidence.", "Spin–orbit coupling takes the ground state's density of states at the Fermi level from 0.50 to 1.16 per eV per atom. So large a change may come from a sharp peak, and is then unreliable."]}, "run_times": {"this_property": ["r²SCAN relaxation in a fixed cell, 3 runs (12 atoms, 432 k-points, spin-polarised): from 45 s (2 steps) to 57 s (4 steps) on 16 vCPUs (AMD EPYC), summing to 2.6 min."]}}